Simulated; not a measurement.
{"material": "amorphous SiO₂/largely crystalline HfO₂ with an oxide layer of 50% Cs and 50% Nb", "family": "dipole layers between amorphous silica and largely crystalline hafnia", "design": {"dopant": "Cs", "codopant": "Nb", "share": 50}, "added_cations_1e14_per_cm2": {"Cs": 3.63, "Nb": 3.63}, "method": "Learned potentials made this structure. NEP89 quenched the two films, and PET-MAD relaxed them, and then, with every mass set to 25 u, melted the middle of the stack at 5000 K, held it at 3200 K for 4.5 ps, cooled it to 1400 K in 9 ps and then to 100 K, and relaxed it. r²SCAN at 500 eV (PAW, Γ point, dipole correction) then relaxed it for up to 12 steps, towards 0.12 eV/Å. Atoms tagged 0 stayed where the potentials put them, and those tagged 2 moved as one body. The undoped stacks' and crystalline oxides' values were calculated beforehand in the DFT code, with the same PAW files. A threshold shift is the vacuum step of a blank, which is the same stack with a layer of HfO₂, less this stack's.", "check_against_measurements": "This method missed its check: for six elements, differences between mean shifts were 0.32 V off, where 0.25 was allowed and predicting no change gives 0.44. That supports a large change's direction, and not its size. The other quantities are unchecked. No measured shift was compared for Cs. No measured shift was compared for Nb.", "limits": "There is no silicon channel, gate metal or fixed charge, and the layer was put at the interface by hand. The potentials have no explicit long-range electrostatics. PET-MAD's energies favour large dipoles more than r²SCAN's do, so it probably exaggerates differences between layers. The slab's free faces can set its gap. The melt's height is fixed by an assumed volume for each oxide, which the added thickness mostly repeats.", "note": "This is one small glass. Its step scatters from glass to glass by 0.6 to 1.2 V, depending on the layer, so only the mean of many is a prediction. A state's shares are as the DFT code divides it among the atoms, and another division would give other shares.", "zero_of_the_shifts": "The blank only adds HfO₂ to HfO₂, which should shift nothing, yet its vacuum step lies 0.26 ± 0.05 V from that of the stack with no layer, for an unknown cause. So the zero of these shifts is unsure by about that much, and those from the blank were mostly more negative than the measured ones.", "threshold_shift_of_all_cells_V": {"mean": -1.12, "standard_error": 0.103, "cells": 126, "mean_from_the_stack_with_no_layer": -0.86}, "r2SCAN": {"vacuum_step_hafnia_less_silica_eV": 1.688, "slab_gap_eV": 1.852, "highest_filled_state_shares": {"Si": 0.0, "O": 0.95, "Hf": 0.04, "Cs": 0.01, "Nb": 0.01}, "lowest_empty_state_shares": {"Si": 0.28, "O": 0.71, "Hf": 0.0, "Cs": 0.01, "Nb": 0.0}, "threshold_shift_V": -3.093, "largest_force_left_eV_per_angstrom": 0.088, "dopants": {"Cs": {"effective_coordination_number": 5.86, "oxygen_bond_angstrom": 3.108, "share_of_its_oxygens_on_Si": 0.29, "share_of_its_oxygens_on_Hf": 0.52}, "Nb": {"effective_coordination_number": 4.48, "oxygen_bond_angstrom": 1.91, "share_of_its_oxygens_on_Si": 0.0, "share_of_its_oxygens_on_Hf": 0.76}}, "Si_O_Si_bridges": 48, "oxygens_on_one_Si": 0, "O_O_bonds": 0}, "structure_from_the_learned_potentials": {"cell_angstrom": [10.5, 10.5, 30.0], "elements": "Si O Si O O Si Si O Si O O O O Si O Si O O O O Si O Si O O Si Si Si O O O O Si O O Si O O O Si O O O Si O Si O O O O O O O Si Si O O O O O O O Si Si Si O Si O O Si O O O Hf O O O Hf Hf O Hf O O O O O O O O O O Hf O O O Hf O O O Hf O O O O O Hf O O O Hf O Hf O Hf Hf O Hf O O O O O Hf Hf O Hf Hf O O O Hf O Hf Hf O O Hf O O O Hf O Hf Hf O O O O Cs Nb Nb O Cs Cs Nb O O O O O Cs Nb O O", "tags": "00001100011011111111101000011110101011010100110101001100111000000000110012211121221212212221111111212211222122122122121112221111221221122122211111111111111111111111", "positions_angstrom": [[4.75, 7.036, 8.557], [2.42, 5.132, 5.811], [0.911, 1.338, 6.076], [9.968, 1.146, 5.307], [8.298, 0.659, 11.925], [7.333, 5.634, 9.196], [4.015, 5.354, 6.188], [6.361, 6.863, 8.767], [9.177, 10.267, 5.74], [10.274, 8.11, 9.832], [5.641, 0.599, 11.77], [8.077, 5.046, 7.909], [4.204, 0.795, 20.824], [4.249, 0.686, 10.933], [6.361, 4.628, 10.046], [0.139, 8.219, 11.42], [3.104, 4.429, 10.164], [9.648, 7.172, 12.214], [4.527, 0.786, 9.344], [2.148, 8.828, 9.199], [1.744, 4.672, 9.303], [4.184, 5.686, 7.797], [2.936, 8.452, 10.553], [8.884, 2.545, 8.021], [4.571, 6.675, 5.4], [6.017, 2.934, 6.163], [1.333, 4.062, 6.404], [6.991, 1.364, 11.31], [1.761, 7.856, 11.575], [7.348, 5.417, 12.374], [3.461, 9.81, 11.276], [9.097, 10.41, 7.38], [0.474, 3.571, 11.751], [2.568, 8.235, 5.42], [3.469, 2.026, 11.414], [8.727, 3.839, 7.048], [10.485, 9.775, 11.908], [7.03, 1.283, 9.686], [7.56, 3.459, 5.959], [8.859, 5.795, 11.774], [10.188, 4.301, 6.411], [6.972, 2.873, 11.882], [1.618, 2.688, 5.57], [0.97, 7.788, 8.772], [1.417, 6.239, 9.029], [9.825, 0.676, 11.398], [4.386, 8.223, 7.496], [0.096, 1.996, 11.995], [6.209, 0.022, 7.415], [9.848, 0.747, 9.804], [0.701, 8.116, 7.238], [10.209, 9.089, 5.219], [0.565, 3.946, 10.177], [3.364, 3.651, 11.563], [6.171, 10.5, 5.785], [0.667, 1.459, 7.675], [8.578, 5.963, 10.197], [4.761, 4.277, 12.154], [4.109, 7.423, 10.044], [5.818, 1.536, 5.324], [7.659, 10.104, 5.21], [1.819, 3.884, 7.926], [4.148, 8.184, 5.874], [5.887, 1.155, 8.525], [1.2, 8.951, 5.934], [4.926, 4.071, 5.771], [9.696, 1.158, 8.266], [5.078, 9.391, 5.284], [9.825, 4.581, 12.321], [6.319, 4.331, 11.641], [1.77, 10.483, 5.945], [5.759, 2.565, 7.734], [9.375, 7.818, 20.795], [4.304, 2.579, 24.366], [0.303, 9.583, 22.778], [1.462, 4.186, 21.146], [8.784, 6.007, 19.153], [10.061, 2.07, 17.284], [6.97, 7.829, 23.263], [5.06, 6.693, 16.081], [4.306, 6.078, 24.365], [3.16, 0.83, 24.788], [1.342, 7.952, 17.606], [5.602, 7.828, 24.736], [6.731, 2.493, 19.183], [0.306, 6.081, 22.778], [5.554, 9.582, 22.779], [3.759, 6.205, 19.014], [0.351, 4.329, 24.732], [8.079, 2.579, 22.974], [8.082, 6.08, 22.972], [7.974, 7.896, 19.224], [6.163, 6.718, 18.868], [2.928, 0.75, 17.501], [9.424, 0.797, 20.976], [2.449, 7.861, 19.387], [3.792, 2.519, 19.111], [1.571, 0.98, 21.099], [8.41, 4.33, 24.786], [10.324, 5.992, 20.652], [5.551, 2.58, 22.779], [3.162, 7.83, 24.787], [0.195, 0.176, 16.632], [6.7, 7.821, 21.121], [0.3, 2.578, 22.775], [9.555, 2.578, 24.362], [3.159, 4.33, 24.79], [1.391, 7.853, 21.098], [5.601, 4.328, 24.735], [9.558, 9.578, 24.366], [6.673, 0.804, 21.135], [9.555, 6.078, 24.363], [0.354, 0.83, 24.735], [5.391, 2.656, 20.632], [1.718, 4.33, 23.262], [2.832, 9.58, 22.976], [10.47, 9.579, 20.717], [5.554, 6.079, 22.778], [8.585, 8.035, 17.257], [9.303, 2.366, 19.151], [9.409, 4.205, 20.725], [8.412, 0.831, 24.79], [4.306, 9.58, 24.364], [6.968, 0.83, 23.264], [4.027, 2.211, 15.412], [5.327, 9.503, 20.666], [5.288, 6.194, 20.692], [6.625, 4.411, 21.023], [2.829, 2.58, 22.977], [2.833, 6.078, 22.976], [2.622, 4.356, 19.454], [5.602, 0.831, 24.737], [1.718, 0.829, 23.26], [8.123, 4.094, 18.85], [1.277, 5.938, 19.281], [8.081, 9.58, 22.982], [1.72, 7.829, 23.261], [1.277, 2.712, 16.093], [8.411, 7.827, 24.789], [0.353, 7.831, 24.734], [6.968, 4.329, 23.261], [4.103, 7.82, 20.937], [7.956, 0.754, 19.363], [0.114, 2.533, 20.697], [6.534, 4.561, 17.477], [3.845, 9.502, 19.142], [4.151, 4.406, 20.752], [1.959, 3.852, 12.418], [8.147, 5.983, 15.379], [2.997, 2.519, 16.804], [5.077, 5.677, 17.519], [8.306, 1.055, 17.358], [5.782, 10.082, 16.368], [1.902, 0.107, 14.291], [2.831, 0.687, 19.463], [3.441, 4.408, 17.349], [6.653, 9.596, 19.126], [9.259, 9.604, 19.07], [1.421, 9.784, 19.343], [1.281, 2.608, 18.89], [1.67, 5.842, 15.374], [10.315, 8.85, 16.889], [9.2, 3.878, 17.155], [10.479, 8.261, 15.206]]}, "structure_after_r2SCAN": {"cell_angstrom": [10.5, 10.5, 30.0], "elements": "Si O Si O O Si Si O Si O O O O Si O Si O O O O Si O Si O O Si Si Si O O O O Si O O Si O O O Si O O O Si O Si O O O O O O O Si Si O O O O O O O Si Si Si O Si O O Si O O O Hf O O O Hf Hf O Hf O O O O O O O O O O Hf O O O Hf O O O Hf O O O O O Hf O O O Hf O Hf O Hf Hf O Hf O O O O O Hf Hf O Hf Hf O O O Hf O Hf Hf O O Hf O O O Hf O Hf Hf O O O O Cs Nb Nb O Cs Cs Nb O O O O O Cs Nb O O", "tags": "00001100011011111111101000011110101011010100110101001100111000000000110012211121221212212221111111212211222122122122121112221111221221122122211111111111111111111111", "positions_angstrom": [[4.75, 7.036, 8.557], [2.42, 5.132, 5.811], [0.911, 1.338, 6.076], [9.968, 1.146, 5.307], [8.3, 0.64, 11.899], [7.337, 5.634, 9.21], [4.015, 5.354, 6.188], [6.361, 6.863, 8.767], [9.177, 10.267, 5.74], [10.284, 8.113, 9.83], [5.637, 0.607, 11.75], [8.077, 5.046, 7.909], [4.472, 1.123, 20.84], [4.244, 0.693, 10.922], [6.365, 4.629, 10.046], [0.147, 8.225, 11.429], [3.104, 4.441, 10.155], [9.636, 7.193, 12.206], [4.527, 0.78, 9.325], [2.157, 8.822, 9.179], [1.74, 4.673, 9.31], [4.184, 5.686, 7.797], [2.933, 8.453, 10.548], [8.884, 2.545, 8.021], [4.571, 6.675, 5.4], [6.017, 2.934, 6.163], [1.333, 4.062, 6.404], [6.997, 1.362, 11.306], [1.762, 7.834, 11.543], [7.336, 5.438, 12.368], [3.458, 9.816, 11.247], [9.097, 10.41, 7.38], [0.472, 3.584, 11.754], [2.568, 8.235, 5.42], [3.47, 2.041, 11.37], [8.727, 3.839, 7.048], [10.513, 9.784, 11.883], [7.032, 1.28, 9.672], [7.56, 3.459, 5.959], [8.848, 5.809, 11.787], [10.188, 4.301, 6.411], [6.992, 2.878, 11.85], [1.618, 2.688, 5.57], [0.97, 7.788, 8.772], [1.415, 6.234, 8.989], [9.838, 0.68, 11.403], [4.386, 8.223, 7.496], [0.083, 2.014, 11.975], [6.209, 0.022, 7.415], [9.851, 0.754, 9.797], [0.701, 8.116, 7.238], [10.209, 9.089, 5.219], [0.56, 3.956, 10.171], [3.363, 3.662, 11.564], [6.171, 10.5, 5.785], [0.667, 1.459, 7.675], [8.576, 5.979, 10.2], [4.766, 4.278, 12.134], [4.106, 7.423, 10.029], [5.818, 1.536, 5.324], [7.659, 10.104, 5.21], [1.819, 3.884, 7.926], [4.148, 8.184, 5.874], [5.887, 1.155, 8.525], [1.2, 8.951, 5.934], [4.926, 4.071, 5.771], [9.696, 1.158, 8.266], [5.078, 9.391, 5.284], [9.814, 4.59, 12.295], [6.327, 4.336, 11.652], [1.77, 10.483, 5.945], [5.759, 2.565, 7.734], [9.636, 8.152, 20.816], [4.58, 2.907, 24.372], [0.579, 9.91, 22.783], [1.735, 4.512, 21.143], [9.051, 6.337, 19.174], [10.312, 2.425, 17.312], [7.246, 8.157, 23.269], [5.334, 7.003, 16.061], [4.582, 6.406, 24.37], [3.436, 1.158, 24.793], [1.557, 8.296, 17.618], [5.878, 8.155, 24.741], [6.993, 2.799, 19.187], [0.582, 6.409, 22.783], [5.83, 9.909, 22.785], [4.022, 6.516, 19.018], [0.627, 4.657, 24.738], [8.356, 2.907, 22.98], [8.358, 6.407, 22.978], [8.237, 8.215, 19.246], [6.416, 7.074, 18.86], [3.195, 1.069, 17.5], [9.703, 1.114, 20.98], [2.729, 8.192, 19.411], [4.075, 2.837, 19.111], [1.856, 1.323, 21.093], [8.686, 4.657, 24.791], [10.599, 6.328, 20.666], [5.827, 2.908, 22.784], [3.438, 8.158, 24.792], [0.455, 0.522, 16.658], [6.962, 8.146, 21.116], [0.576, 2.906, 22.78], [9.831, 2.906, 24.368], [3.435, 4.658, 24.796], [1.651, 8.161, 21.096], [5.877, 4.656, 24.74], [9.834, 9.906, 24.371], [6.944, 1.134, 21.133], [9.831, 6.406, 24.368], [0.63, 1.158, 24.74], [5.656, 2.974, 20.636], [1.994, 4.657, 23.267], [3.108, 9.908, 22.981], [10.746, 9.894, 20.728], [5.83, 6.406, 22.784], [8.814, 8.354, 17.258], [9.56, 2.698, 19.173], [9.683, 4.534, 20.741], [8.688, 1.159, 24.795], [4.582, 9.907, 24.37], [7.244, 1.157, 23.27], [4.264, 2.518, 15.393], [5.598, 9.826, 20.678], [5.562, 6.517, 20.698], [6.916, 4.754, 20.951], [3.105, 2.908, 22.982], [3.109, 6.406, 22.981], [2.901, 4.682, 19.475], [5.878, 1.159, 24.742], [1.994, 1.156, 23.266], [8.37, 4.42, 18.927], [1.543, 6.258, 19.273], [8.356, 9.908, 22.987], [1.996, 8.157, 23.267], [1.539, 3.024, 16.096], [8.687, 8.154, 24.795], [0.629, 8.158, 24.739], [7.244, 4.657, 23.267], [4.36, 8.145, 20.93], [8.231, 1.074, 19.39], [0.391, 2.862, 20.71], [6.791, 4.898, 17.514], [4.125, 9.838, 19.142], [4.422, 4.728, 20.774], [1.959, 3.859, 12.401], [8.333, 6.299, 15.409], [3.263, 2.833, 16.812], [5.338, 6.012, 17.523], [8.566, 1.39, 17.363], [6.104, 10.477, 16.402], [2.154, 0.334, 14.442], [3.104, 1.014, 19.485], [3.721, 4.713, 17.344], [6.929, 9.928, 19.138], [9.548, 9.919, 19.056], [1.708, 10.098, 19.361], [1.558, 2.935, 18.888], [1.629, 6.074, 15.729], [10.538, 9.208, 16.929], [9.463, 4.228, 17.179], [10.693, 8.641, 15.223]]}, "run_times": ["melt and quench of 2 cells with the learned potential PET-MAD, 64 runs (164 atoms): 2,175 to 7,073 s each on 4 vCPUs (AMD EPYC, Intel Xeon).", "r²SCAN relaxation, 127 runs (164 atoms): 113 to 1,420 s each on 16 vCPUs (AMD EPYC, Intel Xeon).", "HSE06 single point, 4 runs (164 atoms): 481 to 994 s each on 16 vCPUs (AMD EPYC, Intel Xeon)."]}